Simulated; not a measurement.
{"material": "amorphous Ta₀.₆Ca₀.₄O₁.₉ on GaN", "family": "amorphous insulators on GaN and silicon carbide", "design": {"channel": "GaN", "host": "Ta", "guest": "Ca", "share": 0.4, "nitrogen": 0}, "what": "one periodic stack of amorphous Ta₀.₆Ca₀.₄O₁.₉ and GaN(0001), with two interfaces", "formula": "Ca15Ga120Ta22H18N120O79", "method": "Quenched from the melt with the learned potential PET-MAD, and partly relaxed in r²SCAN with the channel's inner planes held. The barriers use this stack's line-up, HSE06 edges for the channel, and dielectric-dependent PBE0 edges for the vibrating glass. The channel is two mirrored halves, whose backs are capped with hydrogen and face each other across a gap.", "check_against_measurements": {"summary": "Barriers for holes were compared with 18 photoemission values from three groups, mostly of simple oxides on GaN. A change of insulator within one group's values was 0.63 eV off, against 1.03 eV for predicting no change, but among the metal oxides alone it was hardly better than predicting no change. Barriers for electrons failed the same check (1.6 eV off, no better than no change), and oxynitrides, the interface's own dipole and the other properties are unchecked.", "properties": {"barrier for holes": {"bar": "missed, with an error in a change of 0.63 eV, where 0.5 was allowed and predicting no change gives 1.03", "least_change_taken_as_resolved": "0.65 eV"}}, "failed": {"barrier for electrons": "an error in a change of 1.63 eV, against a bar of 0.50 and 1.60 for predicting no change"}}, "known_limit": "Against 12 measured cases on GaN and SiC, ten of this method's conduction edges were within about 0.8 eV, as often high as low. MgO's was about 3 eV too low, and that of an oxide of Al and Ti 1.5 eV too high. So a change in the barrier for electrons between insulators was no better than predicting none.", "caveats": ["By our own rule, a cell is partly crystallised if its cations' strongest Bragg peak is over half a perfect crystal's. Glassy ones have 0.15 to 0.4 of it, and some lie between.", "The hybrid's gaps of these glasses can miss those of real films by about 2 eV either way. Silica's is 9.9 eV against a measured 8.9 (Afanas'ev and Stesmans, 2000), and MgO's barriers on GaN are 2.3 eV for holes and 0.1 for electrons, against a measured 1.2 and 2.8 (Supardan and colleagues, 2019)."], "against_photoemission": "This very pair wasn't compared. In the check's Ta₂O₅ on GaN, the insulator's conduction edge over the channel's valence edge is 0.78 eV above one group's measured value, and the barrier for holes is 0.44 eV above one group's measured value. This design may miss by another amount.", "quench_ps": 13.8, "partly_crystallised": false, "strongest_bragg_peak_of_the_cations": 0.186, "barriers_ev": {"electrons": 1.867, "holes": 1.261}, "r2scan_gap_at_one_k_point_ev": 1.993, "largest_force_left_ev_angstrom": 0.099, "structure_from_learned_potential": {"lattice_angstrom": [[9.567, 5.524, 0.0], [-9.567, 5.524, 0.0], [0.0, 0.0, 47.94]], "sites_fractional": [["Ga", 0.9981, 0.5001, 0.5833], ["Ga", 0.1658, 0.8296, 0.5865], ["Ga", 0.997, 0.0021, 0.5853], ["Ga", 0.1645, 0.3336, 0.5837], ["Ga", 0.3255, 0.6605, 0.5861], ["Ga", 0.3255, 0.1642, 0.5872], ["Ga", 0.4939, 0.4979, 0.5859], ["Ga", 0.6625, 0.8316, 0.5862], ["Ga", 0.4974, 0.999, 0.5841], ["Ga", 0.6679, 0.3347, 0.5847], ["Ga", 0.8305, 0.6646, 0.5872], ["Ga", 0.8283, 0.1635, 0.5824], ["N", 0.1644, 0.6659, 0.5711], ["N", 0.3295, 0.9996, 0.5729], ["N", 0.164, 0.1662, 0.5715], ["N", 0.33, 0.4989, 0.5709], ["N", 0.4946, 0.829, 0.5726], ["N", 0.4959, 0.3302, 0.5733], ["N", 0.6643, 0.6653, 0.5733], ["N", 0.8281, 0.9955, 0.5714], ["N", 0.6626, 0.1662, 0.5709], ["N", 0.8317, 0.5021, 0.5713], ["N", 0.9984, 0.8328, 0.5738], ["N", 0.9968, 0.3318, 0.5706], ["Ga", 0.1671, 0.667, 0.5309], ["Ga", 0.3324, 0.0001, 0.5317], ["Ga", 0.1667, 0.1666, 0.5311], ["Ga", 0.3331, 0.5003, 0.5309], ["Ga", 0.4992, 0.8321, 0.5316], ["Ga", 0.4989, 0.3327, 0.5319], ["Ga", 0.6666, 0.6665, 0.532], ["Ga", 0.8327, 0.9988, 0.5309], ["Ga", 0.666, 0.1669, 0.5306], ["Ga", 0.8332, 0.5008, 0.5309], ["Ga", 0.9999, 0.8328, 0.5321], ["Ga", 0.0002, 0.3335, 0.5304], ["N", 0.0, 0.5, 0.5177], ["N", 0.1667, 0.8333, 0.5177], ["N", 0.0, 0.0, 0.5177], ["N", 0.1667, 0.3333, 0.5177], ["N", 0.3333, 0.6667, 0.5177], ["N", 0.3333, 0.1667, 0.5177], ["N", 0.5, 0.5, 0.5177], ["N", 0.6667, 0.8333, 0.5177], ["N", 0.5, 0.0, 0.5177], ["N", 0.6667, 0.3333, 0.5177], ["N", 0.8333, 0.6667, 0.5177], ["N", 0.8333, 0.1667, 0.5177], ["Ga", 0.0, 0.5, 0.4769], ["Ga", 0.1667, 0.8333, 0.4769], ["Ga", 0.0, 0.0, 0.4769], ["Ga", 0.1667, 0.3333, 0.4769], ["Ga", 0.3333, 0.6667, 0.4769], ["Ga", 0.3333, 0.1667, 0.4769], ["Ga", 0.5, 0.5, 0.4769], ["Ga", 0.6667, 0.8333, 0.4769], ["Ga", 0.5, 0.0, 0.4769], ["Ga", 0.6667, 0.3333, 0.4769], ["Ga", 0.8333, 0.6667, 0.4769], ["Ga", 0.8333, 0.1667, 0.4769], ["N", 0.1667, 0.6667, 0.4636], ["N", 0.3333, 1.0, 0.4636], ["N", 0.1667, 0.1667, 0.4636], ["N", 0.3333, 0.5, 0.4636], ["N", 0.5, 0.8333, 0.4636], ["N", 0.5, 0.3333, 0.4636], ["N", 0.6667, 0.6667, 0.4636], ["N", 0.8333, 1.0, 0.4636], ["N", 0.6667, 0.1667, 0.4636], ["N", 0.8333, 0.5, 0.4636], ["N", 0.0, 0.8333, 0.4636], ["N", 1.0, 0.3333, 0.4636], ["Ga", 0.1667, 0.6667, 0.4227], ["Ga", 0.3333, 1.0, 0.4227], ["Ga", 0.1667, 0.1667, 0.4227], ["Ga", 0.3333, 0.5, 0.4227], ["Ga", 0.5, 0.8333, 0.4227], ["Ga", 0.5, 0.3333, 0.4227], ["Ga", 0.6667, 0.6667, 0.4227], ["Ga", 0.8333, 1.0, 0.4227], ["Ga", 0.6667, 0.1667, 0.4227], ["Ga", 0.8333, 0.5, 0.4227], ["Ga", 0.0, 0.8333, 0.4227], ["Ga", 1.0, 0.3333, 0.4227], ["N", 0.0, 0.5, 0.4094], ["N", 0.1667, 0.8333, 0.4094], ["N", 0.0, 0.0, 0.4094], ["N", 0.1667, 0.3333, 0.4094], ["N", 0.3333, 0.6667, 0.4094], ["N", 0.3333, 0.1667, 0.4094], ["N", 0.5, 0.5, 0.4094], ["N", 0.6667, 0.8333, 0.4094], ["N", 0.5, 0.0, 0.4094], ["N", 0.6667, 0.3333, 0.4094], ["N", 0.8333, 0.6667, 0.4094], ["N", 0.8333, 0.1667, 0.4094], ["Ga", 0.0, 0.5, 0.3686], ["Ga", 0.1667, 0.8333, 0.3686], ["Ga", 0.0, 0.0, 0.3686], ["Ga", 0.1667, 0.3333, 0.3686], ["Ga", 0.3333, 0.6667, 0.3686], ["Ga", 0.3333, 0.1667, 0.3686], ["Ga", 0.5, 0.5, 0.3686], ["Ga", 0.6667, 0.8333, 0.3686], ["Ga", 0.5, 0.0, 0.3686], ["Ga", 0.6667, 0.3333, 0.3686], ["Ga", 0.8333, 0.6667, 0.3686], ["Ga", 0.8333, 0.1667, 0.3686], ["N", 0.1667, 0.6667, 0.3552], ["N", 0.3333, 1.0, 0.3552], ["N", 0.1667, 0.1667, 0.3552], ["N", 0.3333, 0.5, 0.3552], ["N", 0.5, 0.8333, 0.3552], ["N", 0.5, 0.3333, 0.3552], ["N", 0.6667, 0.6667, 0.3552], ["N", 0.8333, 1.0, 0.3552], ["N", 0.6667, 0.1667, 0.3552], ["N", 0.8333, 0.5, 0.3552], ["N", 0.0, 0.8333, 0.3552], ["N", 1.0, 0.3333, 0.3552], ["H", 0.3333, 1.0, 0.3339], ["H", 0.1667, 0.1667, 0.3339], ["H", 0.3333, 0.5, 0.3339], ["H", 0.5, 0.8333, 0.3339], ["H", 0.6667, 0.6667, 0.3339], ["H", 0.6667, 0.1667, 0.3339], ["H", 0.8333, 0.5, 0.3339], ["H", 0.0, 0.8333, 0.3339], ["H", 1.0, 0.3333, 0.3339], ["Ga", 0.0049, 0.4981, 0.0066], ["Ga", 0.1715, 0.8356, 0.999], ["Ga", 0.0079, 0.0029, 0.0011], ["Ga", 0.1767, 0.3344, 0.9988], ["Ga", 0.3449, 0.6676, 0.0002], ["Ga", 0.3418, 0.1709, 0.0008], ["Ga", 0.5051, 0.5031, 0.999], ["Ga", 0.675, 0.8363, 0.0013], ["Ga", 0.5049, 0.9961, 0.9987], ["Ga", 0.6725, 0.3311, 0.9987], ["Ga", 0.8358, 0.6684, 0.0007], ["Ga", 0.8377, 0.1693, 0.998], ["N", 0.1734, 0.6686, 0.0118], ["N", 0.3388, 1.0, 0.0127], ["N", 0.1741, 0.1691, 0.0141], ["N", 0.3393, 0.5003, 0.0137], ["N", 0.5066, 0.8348, 0.0145], ["N", 0.509, 0.3372, 0.0129], ["N", 0.6694, 0.6671, 0.014], ["N", 0.8416, 0.0043, 0.0135], ["N", 0.6687, 0.1657, 0.0127], ["N", 0.8377, 0.4989, 0.0134], ["N", 0.0045, 0.8326, 0.0133], ["N", 0.0097, 0.3343, 0.0134], ["Ga", 0.1694, 0.6689, 0.0544], ["Ga", 0.3349, 0.0004, 0.0536], ["Ga", 0.1678, 0.1674, 0.0543], ["Ga", 0.3342, 0.4997, 0.054], ["Ga", 0.5013, 0.8343, 0.0544], ["Ga", 0.5013, 0.3342, 0.0537], ["Ga", 0.666, 0.6665, 0.0543], ["Ga", 0.8344, 0.0008, 0.054], ["Ga", 0.6667, 0.1662, 0.0534], ["Ga", 0.8319, 0.4993, 0.0547], ["Ga", 0.0006, 0.8334, 0.0541], ["Ga", 0.0011, 0.331, 0.0545], ["N", 0.0, 0.5, 0.0675], ["N", 0.1667, 0.8333, 0.0675], ["N", 0.0, 0.0, 0.0675], ["N", 0.1667, 0.3333, 0.0675], ["N", 0.3333, 0.6667, 0.0675], ["N", 0.3333, 0.1667, 0.0675], ["N", 0.5, 0.5, 0.0675], ["N", 0.6667, 0.8333, 0.0675], ["N", 0.5, 0.0, 0.0675], ["N", 0.6667, 0.3333, 0.0675], ["N", 0.8333, 0.6667, 0.0675], ["N", 0.8333, 0.1667, 0.0675], ["Ga", 0.0, 0.5, 0.1084], ["Ga", 0.1667, 0.8333, 0.1084], ["Ga", 0.0, 0.0, 0.1084], ["Ga", 0.1667, 0.3333, 0.1084], ["Ga", 0.3333, 0.6667, 0.1084], ["Ga", 0.3333, 0.1667, 0.1084], ["Ga", 0.5, 0.5, 0.1084], ["Ga", 0.6667, 0.8333, 0.1084], ["Ga", 0.5, 0.0, 0.1084], ["Ga", 0.6667, 0.3333, 0.1084], ["Ga", 0.8333, 0.6667, 0.1084], ["Ga", 0.8333, 0.1667, 0.1084], ["N", 0.1667, 0.6667, 0.1217], ["N", 0.3333, 1.0, 0.1217], ["N", 0.1667, 0.1667, 0.1217], ["N", 0.3333, 0.5, 0.1217], ["N", 0.5, 0.8333, 0.1217], ["N", 0.5, 0.3333, 0.1217], ["N", 0.6667, 0.6667, 0.1217], ["N", 0.8333, 1.0, 0.1217], ["N", 0.6667, 0.1667, 0.1217], ["N", 0.8333, 0.5, 0.1217], ["N", 0.0, 0.8333, 0.1217], ["N", 1.0, 0.3333, 0.1217], ["Ga", 0.1667, 0.6667, 0.1625], ["Ga", 0.3333, 1.0, 0.1625], ["Ga", 0.1667, 0.1667, 0.1625], ["Ga", 0.3333, 0.5, 0.1625], ["Ga", 0.5, 0.8333, 0.1625], ["Ga", 0.5, 0.3333, 0.1625], ["Ga", 0.6667, 0.6667, 0.1625], ["Ga", 0.8333, 1.0, 0.1625], ["Ga", 0.6667, 0.1667, 0.1625], ["Ga", 0.8333, 0.5, 0.1625], ["Ga", 0.0, 0.8333, 0.1625], ["Ga", 1.0, 0.3333, 0.1625], ["N", 0.0, 0.5, 0.1759], ["N", 0.1667, 0.8333, 0.1759], ["N", 0.0, 0.0, 0.1759], ["N", 0.1667, 0.3333, 0.1759], ["N", 0.3333, 0.6667, 0.1759], ["N", 0.3333, 0.1667, 0.1759], ["N", 0.5, 0.5, 0.1759], ["N", 0.6667, 0.8333, 0.1759], ["N", 0.5, 0.0, 0.1759], ["N", 0.6667, 0.3333, 0.1759], ["N", 0.8333, 0.6667, 0.1759], ["N", 0.8333, 0.1667, 0.1759], ["Ga", 0.0, 0.5, 0.2167], ["Ga", 0.1667, 0.8333, 0.2167], ["Ga", 0.0, 0.0, 0.2167], ["Ga", 0.1667, 0.3333, 0.2167], ["Ga", 0.3333, 0.6667, 0.2167], ["Ga", 0.3333, 0.1667, 0.2167], ["Ga", 0.5, 0.5, 0.2167], ["Ga", 0.6667, 0.8333, 0.2167], ["Ga", 0.5, 0.0, 0.2167], ["Ga", 0.6667, 0.3333, 0.2167], ["Ga", 0.8333, 0.6667, 0.2167], ["Ga", 0.8333, 0.1667, 0.2167], ["N", 0.1667, 0.6667, 0.2301], ["N", 0.3333, 1.0, 0.2301], ["N", 0.1667, 0.1667, 0.2301], ["N", 0.3333, 0.5, 0.2301], ["N", 0.5, 0.8333, 0.2301], ["N", 0.5, 0.3333, 0.2301], ["N", 0.6667, 0.6667, 0.2301], ["N", 0.8333, 1.0, 0.2301], ["N", 0.6667, 0.1667, 0.2301], ["N", 0.8333, 0.5, 0.2301], ["N", 0.0, 0.8333, 0.2301], ["N", 1.0, 0.3333, 0.2301], ["H", 0.3333, 1.0, 0.2513], ["H", 0.1667, 0.1667, 0.2513], ["H", 0.3333, 0.5, 0.2513], ["H", 0.5, 0.8333, 0.2513], ["H", 0.6667, 0.6667, 0.2513], ["H", 0.6667, 0.1667, 0.2513], ["H", 0.8333, 0.5, 0.2513], ["H", 0.0, 0.8333, 0.2513], ["H", 1.0, 0.3333, 0.2513], ["O", 0.1202, 0.4769, 0.7892], ["Ta", 0.1461, 0.1461, 0.65], ["Ta", 0.2125, 0.0067, 0.8798], ["Ta", 0.8174, 0.4976, 0.6491], ["Ta", 0.9748, 0.3161, 0.6411], ["O", 0.6881, 0.3528, 0.6228], ["O", 0.2305, 0.8379, 0.6847], ["O", 0.8064, 0.64, 0.9637], ["O", 0.0843, 0.0029, 0.6737], ["O", 0.9749, 0.6342, 0.7891], ["O", 0.2976, 0.1515, 0.626], ["Ta", 0.6472, 0.0023, 0.7098], ["O", 0.3161, 0.464, 0.906], ["O", 0.4465, 0.5041, 0.7981], ["Ta", 0.3423, 0.5055, 0.6509], ["Ca", 0.9665, 0.2779, 0.8147], ["Ca", 0.4828, 0.4056, 0.7003], ["O", 0.4742, 0.988, 0.7242], ["O", 0.3865, 0.1501, 0.6899], ["Ta", 0.5766, 0.2271, 0.8538], ["O", 0.5645, 0.7045, 0.9116], ["O", 0.6891, 0.849, 0.9629], ["O", 0.0107, 0.2104, 0.668], ["O", 0.0728, 0.9098, 0.9103], ["O", 0.7923, 0.5572, 0.9092], ["Ca", 0.852, 0.8505, 0.654], ["O", 0.4016, 0.785, 0.6628], ["O", 0.5088, 0.9686, 0.9607], ["O", 0.3296, 0.0126, 0.9146], ["O", 0.8649, 0.3543, 0.6667], ["O", 0.7773, 0.1419, 0.7791], ["Ta", 0.0734, 0.5741, 0.7652], ["O", 0.9974, 0.6335, 0.6659], ["Ta", 0.3529, 0.5407, 0.8272], ["O", 0.9971, 0.1057, 0.7919], ["O", 0.727, 0.8667, 0.7959], ["O", 0.1619, 0.5075, 0.6669], ["O", 0.662, 0.4223, 0.8458], ["O", 0.6794, 0.4587, 0.6742], ["O", 0.3923, 0.1552, 0.8651], ["Ca", 0.5883, 0.9428, 0.8196], ["O", 0.5128, 0.492, 0.9601], ["Ta", 0.1857, 0.6968, 0.654], ["Ca", 0.9243, 0.9327, 0.8307], ["Ca", 0.7181, 0.2844, 0.7549], ["O", 0.4663, 0.5039, 0.7432], ["O", 0.663, 0.1717, 0.8798], ["O", 0.8527, 0.1945, 0.9617], ["Ta", 0.4318, 0.696, 0.8835], ["O", 0.9259, 0.1557, 0.8947], ["O", 0.0411, 0.0145, 0.963], ["O", 0.2208, 0.1841, 0.9153], ["Ta", 0.3476, 0.3645, 0.9331], ["O", 0.2883, 0.3241, 0.6679], ["O", 0.9422, 0.4453, 0.7405], ["Ca", 0.8824, 0.0509, 0.9383], ["O", 0.6503, 0.8956, 0.7421], ["O", 0.5166, 0.009, 0.6225], ["O", 0.2666, 0.6136, 0.8604], ["O", 0.47, 0.5879, 0.6778], ["Ta", 0.8144, 0.9998, 0.7691], ["O", 0.9914, 0.4876, 0.6218], ["Ca", 0.5755, 0.1385, 0.9276], ["Ta", 0.6822, 0.4917, 0.9403], ["O", 0.221, 0.3469, 0.9618], ["O", 0.2065, 0.9974, 0.739], ["O", 0.6612, 0.983, 0.9161], ["O", 0.2935, 0.6272, 0.6238], ["O", 0.7968, 0.8804, 0.8738], ["O", 0.4583, 0.4977, 0.6229], ["O", 0.3664, 0.767, 0.9124], ["Ta", 0.1217, 0.0535, 0.7702], ["O", 0.8345, 0.1738, 0.6208], ["O", 0.5332, 0.3036, 0.7412], ["O", 0.7905, 0.1698, 0.7201], ["O", 0.2409, 0.6906, 0.7481], ["O", 0.1104, 0.0663, 0.8593], ["O", 0.2973, 0.2297, 0.7751], ["Ta", 0.4803, 0.3872, 0.7689], ["O", 0.1025, 0.9329, 0.7965], ["O", 0.6678, 0.4389, 0.7871], ["O", 0.1822, 0.8386, 0.8658], ["O", 0.9988, 0.0221, 0.6234], ["Ca", 0.1611, 0.7517, 0.9152], ["O", 0.1926, 0.371, 0.8345], ["Ta", 0.3132, 0.9881, 0.7095], ["O", 0.1747, 0.8523, 0.9601], ["Ca", 0.437, 0.681, 0.7627], ["O", 0.1475, 0.3278, 0.6226], ["O", 0.184, 0.8025, 0.624], ["O", 0.3735, 0.7071, 0.8091], ["Ca", 0.5077, 0.1878, 0.6493], ["O", 0.5149, 0.3672, 0.9173], ["Ca", 0.7088, 0.6418, 0.8756], ["Ta", 0.5701, 0.9167, 0.6495], ["O", 0.6963, 0.9122, 0.6807], ["O", 0.4892, 0.5884, 0.8557], ["Ca", 0.1483, 0.6814, 0.832], ["O", 0.5924, 0.0658, 0.6747], ["O", 0.3456, 0.1722, 0.9619], ["O", 0.5667, 0.1377, 0.8217], ["O", 0.9187, 0.4604, 0.8305], ["Ca", 0.9949, 0.3569, 0.7036], ["Ta", 0.1924, 0.0182, 0.942], ["Ta", 0.5327, 0.8208, 0.9411], ["O", 0.805, 0.0838, 0.8403], ["Ca", 0.1454, 0.2742, 0.8786], ["O", 0.9546, 0.9887, 0.7462], ["Ta", 0.8102, 0.5309, 0.8168], ["Ta", 0.7589, 0.025, 0.8781], ["O", 0.6631, 0.8474, 0.6252], ["O", 0.6833, 0.3412, 0.9593], ["O", 0.8267, 0.6522, 0.6263], ["O", 0.85, 0.6928, 0.8348], ["O", 0.5429, 0.8653, 0.8646], ["O", 0.3884, 0.6813, 0.9633]]}, "structure_after_r2scan": {"lattice_angstrom": [[9.567, 5.524, 0.0], [-9.567, 5.524, 0.0], [0.0, 0.0, 47.94]], "sites_fractional": [["Ga", 0.9986, 0.4996, 0.5832], ["Ga", 0.1665, 0.8293, 0.5866], ["Ga", 0.9981, 0.0022, 0.5852], ["Ga", 0.1654, 0.3337, 0.5836], ["Ga", 0.326, 0.6604, 0.5859], ["Ga", 0.3265, 0.1644, 0.5871], ["Ga", 0.4947, 0.4982, 0.5858], ["Ga", 0.6635, 0.8316, 0.5858], ["Ga", 0.4981, 0.999, 0.5839], ["Ga", 0.6689, 0.3351, 0.5849], ["Ga", 0.8315, 0.6643, 0.5873], ["Ga", 0.8289, 0.1633, 0.5826], ["N", 0.1647, 0.6657, 0.5711], ["N", 0.33, 0.9994, 0.5729], ["N", 0.165, 0.1664, 0.5715], ["N", 0.3307, 0.4991, 0.5709], ["N", 0.4954, 0.829, 0.5725], ["N", 0.4968, 0.3305, 0.5733], ["N", 0.6654, 0.6652, 0.5732], ["N", 0.8295, 0.9961, 0.5714], ["N", 0.6638, 0.1666, 0.571], ["N", 0.8325, 0.5021, 0.5714], ["N", 0.9994, 0.8327, 0.5738], ["N", 0.9973, 0.3314, 0.5707], ["Ga", 0.1671, 0.667, 0.531], ["Ga", 0.3323, 0.0001, 0.5317], ["Ga", 0.1669, 0.1667, 0.5311], ["Ga", 0.3332, 0.5003, 0.5309], ["Ga", 0.4993, 0.8321, 0.5315], ["Ga", 0.4991, 0.3328, 0.532], ["Ga", 0.6668, 0.6665, 0.5319], ["Ga", 0.8329, 0.999, 0.5309], ["Ga", 0.6662, 0.1671, 0.5306], ["Ga", 0.8332, 0.5008, 0.531], ["Ga", 0.9999, 0.8327, 0.5322], ["Ga", 0.0002, 0.3334, 0.5305], ["N", 0.0, 0.5, 0.5177], ["N", 0.1667, 0.8333, 0.5177], ["N", 0.0, 0.0, 0.5177], ["N", 0.1667, 0.3333, 0.5177], ["N", 0.3333, 0.6667, 0.5177], ["N", 0.3333, 0.1667, 0.5177], ["N", 0.5, 0.5, 0.5177], ["N", 0.6667, 0.8333, 0.5177], ["N", 0.5, 0.0, 0.5177], ["N", 0.6667, 0.3333, 0.5177], ["N", 0.8333, 0.6667, 0.5177], ["N", 0.8333, 0.1667, 0.5177], ["Ga", 0.0, 0.5, 0.4769], ["Ga", 0.1667, 0.8333, 0.4769], ["Ga", 0.0, 0.0, 0.4769], ["Ga", 0.1667, 0.3333, 0.4769], ["Ga", 0.3333, 0.6667, 0.4769], ["Ga", 0.3333, 0.1667, 0.4769], ["Ga", 0.5, 0.5, 0.4769], ["Ga", 0.6667, 0.8333, 0.4769], ["Ga", 0.5, 0.0, 0.4769], ["Ga", 0.6667, 0.3333, 0.4769], ["Ga", 0.8333, 0.6667, 0.4769], ["Ga", 0.8333, 0.1667, 0.4769], ["N", 0.1667, 0.6667, 0.4636], ["N", 0.3333, 1.0, 0.4636], ["N", 0.1667, 0.1667, 0.4636], ["N", 0.3333, 0.5, 0.4636], ["N", 0.5, 0.8333, 0.4636], ["N", 0.5, 0.3333, 0.4636], ["N", 0.6667, 0.6667, 0.4636], ["N", 0.8333, 1.0, 0.4636], ["N", 0.6667, 0.1667, 0.4636], ["N", 0.8333, 0.5, 0.4636], ["N", 0.0, 0.8333, 0.4636], ["N", 1.0, 0.3333, 0.4636], ["Ga", 0.1667, 0.6667, 0.4227], ["Ga", 0.3333, 1.0, 0.4227], ["Ga", 0.1667, 0.1667, 0.4227], ["Ga", 0.3333, 0.5, 0.4227], ["Ga", 0.5, 0.8333, 0.4227], ["Ga", 0.5, 0.3333, 0.4227], ["Ga", 0.6667, 0.6667, 0.4227], ["Ga", 0.8333, 1.0, 0.4227], ["Ga", 0.6667, 0.1667, 0.4227], ["Ga", 0.8333, 0.5, 0.4227], ["Ga", 0.0, 0.8333, 0.4227], ["Ga", 1.0, 0.3333, 0.4227], ["N", 0.0, 0.5, 0.4094], ["N", 0.1667, 0.8333, 0.4094], ["N", 0.0, 0.0, 0.4094], ["N", 0.1667, 0.3333, 0.4094], ["N", 0.3333, 0.6667, 0.4094], ["N", 0.3333, 0.1667, 0.4094], ["N", 0.5, 0.5, 0.4094], ["N", 0.6667, 0.8333, 0.4094], ["N", 0.5, 0.0, 0.4094], ["N", 0.6667, 0.3333, 0.4094], ["N", 0.8333, 0.6667, 0.4094], ["N", 0.8333, 0.1667, 0.4094], ["Ga", 0.0, 0.5, 0.3686], ["Ga", 0.1667, 0.8333, 0.3686], ["Ga", 0.0, 0.0, 0.3686], ["Ga", 0.1667, 0.3333, 0.3686], ["Ga", 0.3333, 0.6667, 0.3686], ["Ga", 0.3333, 0.1667, 0.3686], ["Ga", 0.5, 0.5, 0.3686], ["Ga", 0.6667, 0.8333, 0.3686], ["Ga", 0.5, 0.0, 0.3686], ["Ga", 0.6667, 0.3333, 0.3686], ["Ga", 0.8333, 0.6667, 0.3686], ["Ga", 0.8333, 0.1667, 0.3686], ["N", 0.1667, 0.6667, 0.3552], ["N", 0.3333, 1.0, 0.3552], ["N", 0.1667, 0.1667, 0.3552], ["N", 0.3333, 0.5, 0.3552], ["N", 0.5, 0.8333, 0.3552], ["N", 0.5, 0.3333, 0.3552], ["N", 0.6667, 0.6667, 0.3552], ["N", 0.8333, 1.0, 0.3552], ["N", 0.6667, 0.1667, 0.3552], ["N", 0.8333, 0.5, 0.3552], ["N", 0.0, 0.8333, 0.3552], ["N", 1.0, 0.3333, 0.3552], ["H", 0.3333, 1.0, 0.3339], ["H", 0.1667, 0.1667, 0.3339], ["H", 0.3333, 0.5, 0.3339], ["H", 0.5, 0.8333, 0.3339], ["H", 0.6667, 0.6667, 0.3339], ["H", 0.6667, 0.1667, 0.3339], ["H", 0.8333, 0.5, 0.3339], ["H", 0.0, 0.8333, 0.3339], ["H", 1.0, 0.3333, 0.3339], ["Ga", 0.0021, 0.4987, 0.0064], ["Ga", 0.1683, 0.8375, 0.9987], ["Ga", 0.0043, 0.0038, 0.0009], ["Ga", 0.1737, 0.3356, 0.9992], ["Ga", 0.3409, 0.6678, 0.0002], ["Ga", 0.3384, 0.171, 0.0007], ["Ga", 0.5016, 0.5035, 0.9994], ["Ga", 0.6709, 0.8362, 0.0008], ["Ga", 0.5013, 0.9963, 0.9984], ["Ga", 0.6685, 0.3313, 0.9982], ["Ga", 0.8322, 0.6683, 0.0006], ["Ga", 0.8342, 0.1697, 0.9977], ["N", 0.1702, 0.67, 0.0118], ["N", 0.336, 0.0005, 0.0127], ["N", 0.1712, 0.1697, 0.014], ["N", 0.3368, 0.5016, 0.014], ["N", 0.5037, 0.8352, 0.0143], ["N", 0.506, 0.3377, 0.0129], ["N", 0.6667, 0.668, 0.0139], ["N", 0.8377, 0.0039, 0.0133], ["N", 0.6653, 0.1663, 0.0125], ["N", 0.8344, 0.4988, 0.0131], ["N", 0.0011, 0.8331, 0.0132], ["N", 0.006, 0.3343, 0.0134], ["Ga", 0.1691, 0.6691, 0.0542], ["Ga", 0.3345, 0.0004, 0.0535], ["Ga", 0.1674, 0.1673, 0.0542], ["Ga", 0.334, 0.4999, 0.0541], ["Ga", 0.5011, 0.8344, 0.0542], ["Ga", 0.501, 0.3342, 0.0537], ["Ga", 0.6657, 0.6668, 0.0542], ["Ga", 0.8337, 0.0006, 0.0538], ["Ga", 0.666, 0.1662, 0.0532], ["Ga", 0.8313, 0.4993, 0.0545], ["Ga", 0.0002, 0.8336, 0.0539], ["Ga", 0.0007, 0.3311, 0.0544], ["N", 0.0, 0.5, 0.0675], ["N", 0.1667, 0.8333, 0.0675], ["N", 0.0, 0.0, 0.0675], ["N", 0.1667, 0.3333, 0.0675], ["N", 0.3333, 0.6667, 0.0675], ["N", 0.3333, 0.1667, 0.0675], ["N", 0.5, 0.5, 0.0675], ["N", 0.6667, 0.8333, 0.0675], ["N", 0.5, 0.0, 0.0675], ["N", 0.6667, 0.3333, 0.0675], ["N", 0.8333, 0.6667, 0.0675], ["N", 0.8333, 0.1667, 0.0675], ["Ga", 0.0, 0.5, 0.1084], ["Ga", 0.1667, 0.8333, 0.1084], ["Ga", 0.0, 0.0, 0.1084], ["Ga", 0.1667, 0.3333, 0.1084], ["Ga", 0.3333, 0.6667, 0.1084], ["Ga", 0.3333, 0.1667, 0.1084], ["Ga", 0.5, 0.5, 0.1084], ["Ga", 0.6667, 0.8333, 0.1084], ["Ga", 0.5, 0.0, 0.1084], ["Ga", 0.6667, 0.3333, 0.1084], ["Ga", 0.8333, 0.6667, 0.1084], ["Ga", 0.8333, 0.1667, 0.1084], ["N", 0.1667, 0.6667, 0.1217], ["N", 0.3333, 1.0, 0.1217], ["N", 0.1667, 0.1667, 0.1217], ["N", 0.3333, 0.5, 0.1217], ["N", 0.5, 0.8333, 0.1217], ["N", 0.5, 0.3333, 0.1217], ["N", 0.6667, 0.6667, 0.1217], ["N", 0.8333, 1.0, 0.1217], ["N", 0.6667, 0.1667, 0.1217], ["N", 0.8333, 0.5, 0.1217], ["N", 0.0, 0.8333, 0.1217], ["N", 1.0, 0.3333, 0.1217], ["Ga", 0.1667, 0.6667, 0.1625], ["Ga", 0.3333, 1.0, 0.1625], ["Ga", 0.1667, 0.1667, 0.1625], ["Ga", 0.3333, 0.5, 0.1625], ["Ga", 0.5, 0.8333, 0.1625], ["Ga", 0.5, 0.3333, 0.1625], ["Ga", 0.6667, 0.6667, 0.1625], ["Ga", 0.8333, 1.0, 0.1625], ["Ga", 0.6667, 0.1667, 0.1625], ["Ga", 0.8333, 0.5, 0.1625], ["Ga", 0.0, 0.8333, 0.1625], ["Ga", 1.0, 0.3333, 0.1625], ["N", 0.0, 0.5, 0.1759], ["N", 0.1667, 0.8333, 0.1759], ["N", 0.0, 0.0, 0.1759], ["N", 0.1667, 0.3333, 0.1759], ["N", 0.3333, 0.6667, 0.1759], ["N", 0.3333, 0.1667, 0.1759], ["N", 0.5, 0.5, 0.1759], ["N", 0.6667, 0.8333, 0.1759], ["N", 0.5, 0.0, 0.1759], ["N", 0.6667, 0.3333, 0.1759], ["N", 0.8333, 0.6667, 0.1759], ["N", 0.8333, 0.1667, 0.1759], ["Ga", 0.0, 0.5, 0.2167], ["Ga", 0.1667, 0.8333, 0.2167], ["Ga", 0.0, 0.0, 0.2167], ["Ga", 0.1667, 0.3333, 0.2167], ["Ga", 0.3333, 0.6667, 0.2167], ["Ga", 0.3333, 0.1667, 0.2167], ["Ga", 0.5, 0.5, 0.2167], ["Ga", 0.6667, 0.8333, 0.2167], ["Ga", 0.5, 0.0, 0.2167], ["Ga", 0.6667, 0.3333, 0.2167], ["Ga", 0.8333, 0.6667, 0.2167], ["Ga", 0.8333, 0.1667, 0.2167], ["N", 0.1667, 0.6667, 0.2301], ["N", 0.3333, 1.0, 0.2301], ["N", 0.1667, 0.1667, 0.2301], ["N", 0.3333, 0.5, 0.2301], ["N", 0.5, 0.8333, 0.2301], ["N", 0.5, 0.3333, 0.2301], ["N", 0.6667, 0.6667, 0.2301], ["N", 0.8333, 1.0, 0.2301], ["N", 0.6667, 0.1667, 0.2301], ["N", 0.8333, 0.5, 0.2301], ["N", 0.0, 0.8333, 0.2301], ["N", 1.0, 0.3333, 0.2301], ["H", 0.3333, 1.0, 0.2513], ["H", 0.1667, 0.1667, 0.2513], ["H", 0.3333, 0.5, 0.2513], ["H", 0.5, 0.8333, 0.2513], ["H", 0.6667, 0.6667, 0.2513], ["H", 0.6667, 0.1667, 0.2513], ["H", 0.8333, 0.5, 0.2513], ["H", 0.0, 0.8333, 0.2513], ["H", 1.0, 0.3333, 0.2513], ["O", 0.1037, 0.462, 0.786], ["Ta", 0.1481, 0.1455, 0.6499], ["Ta", 0.1995, 0.0046, 0.8789], ["Ta", 0.8206, 0.4966, 0.6493], ["Ta", 0.9761, 0.3142, 0.6408], ["O", 0.6896, 0.3518, 0.6231], ["O", 0.2356, 0.8365, 0.685], ["O", 0.7998, 0.6383, 0.9637], ["O", 0.0877, 0.0026, 0.6737], ["O", 0.9674, 0.6276, 0.7882], ["O", 0.3003, 0.1532, 0.6259], ["Ta", 0.6494, 0.9993, 0.709], ["O", 0.2955, 0.4692, 0.9052], ["O", 0.4331, 0.4965, 0.7976], ["Ta", 0.3448, 0.506, 0.6508], ["Ca", 0.9544, 0.2712, 0.8133], ["Ca", 0.4839, 0.4042, 0.7], ["O", 0.4805, 0.9943, 0.7242], ["O", 0.3872, 0.1486, 0.6898], ["Ta", 0.5598, 0.2198, 0.8523], ["O", 0.5457, 0.6999, 0.9112], ["O", 0.6752, 0.8454, 0.9623], ["O", 0.0127, 0.2085, 0.6676], ["O", 0.0633, 0.9155, 0.9102], ["O", 0.779, 0.5585, 0.909], ["Ca", 0.8546, 0.8501, 0.654], ["O", 0.4065, 0.7853, 0.6623], ["O", 0.4987, 0.9673, 0.9604], ["O", 0.318, 0.017, 0.9137], ["O", 0.8673, 0.3521, 0.6668], ["O", 0.7667, 0.1346, 0.7787], ["Ta", 0.0634, 0.568, 0.7633], ["O", 0.0009, 0.632, 0.6659], ["Ta", 0.3378, 0.5353, 0.8262], ["O", 0.9873, 0.0975, 0.7912], ["O", 0.7172, 0.8625, 0.7951], ["O", 0.1646, 0.5071, 0.6667], ["O", 0.6511, 0.4157, 0.8447], ["O", 0.6843, 0.4589, 0.6746], ["O", 0.377, 0.1556, 0.864], ["Ca", 0.5745, 0.9382, 0.8177], ["O", 0.5041, 0.4962, 0.9605], ["Ta", 0.1901, 0.6976, 0.654], ["Ca", 0.9125, 0.9258, 0.83], ["Ca", 0.7086, 0.2757, 0.7531], ["O", 0.4556, 0.4969, 0.7425], ["O", 0.6442, 0.1645, 0.8787], ["O", 0.8426, 0.192, 0.9614], ["Ta", 0.412, 0.6914, 0.8828], ["O", 0.9069, 0.1476, 0.8939], ["O", 0.0312, 0.0171, 0.9627], ["O", 0.2095, 0.1934, 0.9165], ["Ta", 0.3358, 0.3761, 0.9324], ["O", 0.29, 0.3243, 0.6676], ["O", 0.931, 0.4428, 0.7384], ["Ca", 0.8685, 0.0462, 0.9374], ["O", 0.6457, 0.8874, 0.7407], ["O", 0.5161, 0.0086, 0.6223], ["O", 0.2515, 0.613, 0.8586], ["O", 0.4722, 0.5863, 0.6778], ["Ta", 0.8076, 0.9949, 0.7682], ["O", 0.99, 0.484, 0.6217], ["Ca", 0.5653, 0.1354, 0.9269], ["Ta", 0.6702, 0.4932, 0.9403], ["O", 0.2125, 0.3543, 0.9621], ["O", 0.206, 0.9911, 0.7392], ["O", 0.6453, 0.9778, 0.9153], ["O", 0.2933, 0.6267, 0.6236], ["O", 0.7794, 0.8716, 0.8723], ["O", 0.4607, 0.4981, 0.6229], ["O", 0.351, 0.7662, 0.9117], ["Ta", 0.1148, 0.0437, 0.7698], ["O", 0.8335, 0.1701, 0.6211], ["O", 0.524, 0.2978, 0.7408], ["O", 0.7972, 0.1615, 0.7206], ["O", 0.2336, 0.6839, 0.7471], ["O", 0.0943, 0.0639, 0.8596], ["O", 0.2861, 0.2235, 0.7742], ["Ta", 0.4694, 0.3807, 0.7683], ["O", 0.0962, 0.9266, 0.797], ["O", 0.6576, 0.4341, 0.7863], ["O", 0.1661, 0.8349, 0.8655], ["O", 0.0012, 0.0219, 0.6234], ["Ca", 0.1444, 0.7518, 0.9154], ["O", 0.1776, 0.3671, 0.8342], ["Ta", 0.3159, 0.9876, 0.7097], ["O", 0.1664, 0.8579, 0.96], ["Ca", 0.4287, 0.6744, 0.7615], ["O", 0.1491, 0.3277, 0.6224], ["O", 0.1843, 0.8027, 0.6243], ["O", 0.3604, 0.7011, 0.8075], ["Ca", 0.5082, 0.186, 0.6492], ["O", 0.5019, 0.3801, 0.9164], ["Ca", 0.6906, 0.6312, 0.8741], ["Ta", 0.5745, 0.9181, 0.6487], ["O", 0.7001, 0.9113, 0.6798], ["O", 0.4712, 0.5824, 0.8552], ["Ca", 0.1366, 0.6866, 0.8303], ["O", 0.5976, 0.0665, 0.6743], ["O", 0.3385, 0.1727, 0.9621], ["O", 0.5462, 0.1268, 0.8205], ["O", 0.9075, 0.4526, 0.8292], ["Ca", 0.9976, 0.3546, 0.7034], ["Ta", 0.185, 0.0249, 0.9418], ["Ta", 0.5186, 0.8167, 0.9404], ["O", 0.7884, 0.0785, 0.8394], ["Ca", 0.1269, 0.2715, 0.8783], ["O", 0.9481, 0.9785, 0.746], ["Ta", 0.8004, 0.5246, 0.8158], ["Ta", 0.7415, 0.0161, 0.8768], ["O", 0.6669, 0.8478, 0.6247], ["O", 0.6699, 0.3401, 0.9586], ["O", 0.8302, 0.6514, 0.6264], ["O", 0.8414, 0.6867, 0.8341], ["O", 0.5268, 0.8603, 0.8637], ["O", 0.3734, 0.6792, 0.9629]]}, "definitions": "The barrier for holes is the channel's valence edge less the insulator's, and that for electrons is the insulator's conduction edge less the channel's. By our own rule, the glass's valence edge passes over one filled level for every 20 anions, which in oxides usually puts it 0.2 to 0.7 eV under the highest, and with nitrogen can put it further. Its conduction edge passes over up to as many empty levels that are spread over fewer than ten atoms.", "run_times": ["r²SCAN and HSE06 on the channel's crystal (4 atoms): 11 s on 16 vCPUs (Intel Xeon).", "melt, quench and vibrations of the glass with PET-MAD, 6 runs (107 atoms): 1,321 to 2,047 s each on 4 vCPUs (AMD EPYC).", "r²SCAN relaxation of the glass in the DFT code, 6 runs (107 atoms): 217 to 996 s each on 16 vCPUs (AMD EPYC, Intel Xeon).", "levels of the glass in the DFT code, once with HSE06 and twice with dielectric-dependent PBE0, 6 runs (107 atoms): 280 to 1,540 s each on 16 vCPUs (AMD EPYC, Intel Xeon).", "melt and quench of the insulator on the channel with PET-MAD, 10 runs (284 atoms): 825 to 2,512 s each on 16 vCPUs (AMD EPYC, Intel Xeon).", "r²SCAN relaxation of the stack in the DFT code, 10 runs (374 atoms): 382 to 1,075 s each on 16 vCPUs (AMD EPYC, Intel Xeon)."]}